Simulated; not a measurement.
{"formula": "NaTlIn2Cl4", "space_group": "P2/m", "property": "electric field gradients and quadrupole couplings", "method": {"name": "r²SCAN+rVV10", "program": "dft", "known_error": "In our tests on 74 crystals, 83 quadrupole couplings of various elements lay typically 10% from the measured ones, and within 25% four times in five, though small ones can be far off."}, "notes": ["The gradients are for atoms at rest. Vzz is the tensor's principal value of largest size. A coupling is the size of eQVzz/h, for the isotope's tabulated quadrupole moment Q (Stone, IAEA, INDC(NDS)-0833, 2021). A site's number counts its element's sites in the structure's order.", "Spin–orbit coupling is left out, which can move the gradients at and beside Tl and In. In our tests it moved some heavy elements' by next to nothing, and Bi's in Bi₂Se₃ by over half.", "We haven't compared a gradient at Tl with measurement, so the known error doesn't cover it.", "The remaining notes are on the crystal's structure and ground state.", "Without spin–orbit coupling, the gap in r²SCAN+rVV10 of a halide of Tl or Pb is typically about 10% too narrow."], "values": {"sites": {"Na": {"Vzz_1e21_V_per_m2": 0.156, "asymmetry": 0.67, "isotope": "23Na", "quadrupole_coupling_size_MHz": 0.393, "highest_NQR_line_MHz": 0.211}, "Tl": {"Vzz_1e21_V_per_m2": -4.42, "asymmetry": 0.35}, "In1": {"Vzz_1e21_V_per_m2": -1.69, "asymmetry": 0.56, "isotope": "115In", "quadrupole_coupling_size_MHz": 31.6, "highest_NQR_line_MHz": 5.13}, "In2": {"Vzz_1e21_V_per_m2": -1.32, "asymmetry": 0.09, "isotope": "115In", "quadrupole_coupling_size_MHz": 24.6, "highest_NQR_line_MHz": 4.09}, "Cl1": {"Vzz_1e21_V_per_m2": -0.47, "asymmetry": 0.41, "Vzz_axis": "along b", "isotope": "35Cl", "quadrupole_coupling_size_MHz": 0.92, "highest_NQR_line_MHz": 0.473}, "Cl2": {"Vzz_1e21_V_per_m2": 0.47, "asymmetry": 0.13, "Vzz_axis": "at 47° to its shortest bond (to Na)", "isotope": "35Cl", "quadrupole_coupling_size_MHz": 0.932, "highest_NQR_line_MHz": 0.467}}}, "structure": {"cell": {"a": 7.571, "b": 4.251, "c": 7.673, "beta": 108.17}, "sites": [["Na", "1a", 0, 0, 0], ["Tl", "1e", 0.5, 0.5, 0], ["In", "1f", 0, 0.5, 0.5], ["In", "1g", 0.5, 0, 0.5], ["Cl", "2m", 0.2307, 0, 0.7651], ["Cl", "2n", 0.2231, 0.5, 0.2251]], "relaxed_in": "r²SCAN+rVV10", "starting_structure": "a calculated one from the Alexandria database"}, "ground_state": {"method": "r²SCAN+rVV10", "program": "dft", "energy_above_hull_meV_per_atom": 93, "magnetic_order": "none"}, "notes_on_the_results": {"notes": ["By Löwdin's projections, Cl1's p orbital along the axis of Vzz holds 1.81 electrons, and the two across it 1.83 each on average; Cl2's p orbital along the axis of Vzz holds 1.85 electrons, and the two across it 1.84 each on average. These counts move charge from anions to cations, so they compare only between sites with like neighbours, and to about 0.03 electron. In our tests an imbalance of under 0.2 electron followed the gradient poorly."]}, "run_times": {"this_property": ["r²SCAN+rVV10 single point with electric field gradients (8 atoms, 168 k-points): 28 s on 4 vCPUs (Intel Xeon).", "r²SCAN+rVV10 single point (8 atoms, 168 k-points): 34 s on 4 vCPUs (Intel Xeon).", "Together these used 4.1 vCPU-minutes."]}}